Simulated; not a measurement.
{"property": "capture of carriers at a defect's level", "host": "monoclinic HfO₂", "formula": "HfO2", "space_group": "P2_1/c", "defect": "S on a site of O next to an interstitial F", "symbol": "S_O–F_i", "level": "(+2/+1)", "lies_on": "site 2 of O's 2 kinds (3 Hf at a mean 2.08 Å in the crystal)", "series": ["Capture at the levels of S_O–F_i in monoclinic HfO₂", "Capture at the (+2/+1) level of S_O in monoclinic HfO₂, alone and with a neighbouring defect", "Capture at the (+2/+1) level of F_i in monoclinic HfO₂, alone and with a neighbouring defect"], "method": "Every value is calculated by DFT, and not measured, in our plane-wave PAW DFT code. Each is under its method's name: the screened hybrid HSE06; DD-r²SCAN, which is r²SCAN with a share of 1/ε∞ = 0.22 of unscreened exact exchange; the middle-range hybrid HISS; or plain r²SCAN, whose gap is too narrow. The cell has 144 sites, on r²SCAN's lattice, with one mean-value k-point and smooth cutoffs centred on 510 eV (HSE06 and HISS) and 570 eV (DD-r²SCAN and r²SCAN). Each charge's start came from a search of many sites, shapes and spins in r²SCAN and HSE06, on an earlier build. HSE06 relaxed those starts. To find two states that a downhill path joins, one charge's structure is then given the other charge and relaxed. Each method relaxed both states at those spins, and followed each along the line through the minima, with closed shells kept unpolarised. Lower electronic states were searched for at both minima's structures, and not at the other points. The points take a looser SCF tolerance than the default, which moved a test's energy by under 0.2 meV. Where the carrier leaves its orbital on the defect, the difference of the two curves is extended as a straight line. Levels have Kumagai and Oba's correction (Phys. Rev. B 89, 195205), and count from that method's own band edges. The ions beyond the cell are added, as a second vibration that a point charge displaces, to the relaxation energies, Huang–Rhys factors, light, barriers and cross-sections. Cross-sections follow Alkauskas, Yan and Van de Walle (Phys. Rev. B 90, 075202), on each method's anharmonic curves. All take HSE06's electron–phonon coupling with the bands within 26 meV of the edge, uncorrected for the cell's charge, and a point charge's Sommerfeld factor at HSE06's harmonic mean mass. That analysis is by our own code. There is no spin–orbit coupling, dispersion term, vibrational entropy or narrowing of the gap by vibrations.", "lab_check": {"result": "This kind missed most of the marks that were set before it was compared with measurements. Only its levels passed. The figures are HSE06's, mostly for Si, Ge and GaN, and no gate oxide or silicon nitride was checked.", "levels": "Passed in HSE06 and DD-r²SCAN, and missed in the other two. 55 of 57 were found, and missed by 0.13 eV on average (10% of the gap), and by up to 0.67. DD-r²SCAN's missed by 0.13, HISS's by 0.18 and r²SCAN's by 0.28. Differences within a host missed by 0.14 eV, which is 90% of their mean size, though those over 0.2 eV had the right sign in 93% of pairs. The only three in oxides (Ga₂O₃ and ZnO) were all about 0.4 eV too shallow (34 to 71% of their depth). HSE06's gaps of GaN and AlN are 8% too narrow, and the other hybrids' 5 to 16% too wide. Oxides' gaps may be further off.", "relaxation_energies": "Missed. 20 were too large by 0.17 eV on average (53% of the measured mean), as an offset and not a factor, and the other hybrids' were larger still. In GaN about 0.07 eV of that comes from how the measured ones are defined. Changes within a host were good to 28%, and those over 0.1 eV had the right sign in 96% of pairs. Ten phonon energies were 37% too low, largely as they leave out the ions beyond the cell.", "light": "Missed. All 16 energies were too low, by 0.45 eV on average (17%; DD-r²SCAN's missed by 12% and HISS's by 11%) and by up to 1.3 in ZnO, though changes over 0.2 eV within a host all had the right sign. Ten widths in GaN were within 11% on average, but their order was unreliable.", "cross_sections": "Missed badly. 30 of 44 got a value. The 16 that release under three times their relaxation energy were off by a median factor of 10, and by up to 10⁵. The other 14 were off by a median factor of about 6,000, and by up to 10¹⁰ or more, nearly all too low, as were all 7 at attractive centres.", "barriers": "Missed. The cross-sections' own had a value for only 11, which missed by 0.02 eV on average, or as much as their size. Of the 16 classical barriers on the curves, 8 were under 0.1 eV, and the rest were 0.12 to 2.3 eV. So a high barrier or a small cross-section here doesn't show that the real capture is slow."}, "known_error": "A random sample, of 69 levels of 25 defects, was repeated in HSE06 in a cell about twice as large, at one k-point. In gaps over 2 eV the levels moved by 0.3% of the gap on average, the relaxation energies by 1.5% of their mean and the barriers by 5% of theirs. In narrower gaps those were 1.3%, 7% and 27%, the last mostly in a few cases. Cross-sections typically moved under twofold, but at worst by over 10⁵ (in Ge). By the later, fuller set of those repeats, about one in nine distances between the minima, and one in seven Huang–Rhys factors, moved by 10% or more. Searching 26 crossings in all coordinates changed their barriers by about 20% of their mean, and lowered 5 by over 0.1 eV. In a small cell, VASP's HSE06 repeated 172 sums of the two relaxation energies to 0.3% of their mean in the wider gaps, and to 0.5% in the narrower. In one more it ended in another electronic state, and was 55% higher. A barrier that rests on an extended curve is rough. Searching 61 defects again, with three times the random moves, found a lower state at 7 of their 183 stable charges (4%).", "definitions": "Q is the mass-weighted distance along the straight line from the higher charge's minimum (x = 0) to the lower's (x = 1). A charge's relaxation energy is its energy at the other's structure above its own minimum. Its phonon energy is from the cell's curvature along Q about that minimum, and its Huang–Rhys factor counts the phonons in its relaxation. A barrier on the curves is the least classical energy at which the two states meet, with the carrier at its band's edge. Tunnelling or a crossing off the line can make a real activation energy far lower, and a repulsive centre's field adds to it. Marcus's is (released − λ)²/4λ, for the mean relaxation energy λ, where the two are within twofold. A capture is inverted if it releases more than the final charge's relaxation energy. Light's energies are vertical ones, between the level and that band's edge. They're given where they lie in the gap and both charges keep the carrier on the defect, and don't show that it glows. A width is at half height, for a Gaussian. It takes one vibration along the line for all those in the cell, and so is narrower than they would give wherever soft and stiff ones both take part. A cross-section is for direct capture by many phonons alone, into one final structure, and is the coefficient over √(3kT/m), with the density-of-states mass. It leaves out capture through excited or hydrogen-like states, other vibrations, Auger capture and light, so a real one can be far larger. The carrier is taken to be in its band, though many oxides trap holes by themselves. A host's atom between the sites, with an empty site beside it, has sometimes just swung aside by about 1 Å, with its bonds whole. A small v is a vacancy.", "notes_with_values_in_HSE06_unless_they_name_another_method": ["In this host HSE06 traps a hole with no defect, about 0.11 eV from its band's edge. So a defect binds one only by as much as its level is deeper than that.", "Some of these results are doubtful; see the notes after them."], "band_gap_eV": {"HSE06": 5.72, "DD-r²SCAN": 6.58, "HISS": 6.58, "r²SCAN": 4.59}, "level_above_valence_band_eV": {"HSE06": 1.77, "DD-r²SCAN": 2.2, "HISS": 2.26, "r²SCAN": 1.08}, "distance_between_the_minima_u½Å": {"HSE06": 3.24, "DD-r²SCAN": 3.26, "HISS": 3.18, "r²SCAN": 3.19}, "longest_move_of_an_atom_Å": {"HSE06": 0.27, "DD-r²SCAN": 0.27, "HISS": 0.26, "r²SCAN": 0.26}, "part_of_each_relaxation_energy_from_ions_beyond_the_cell_eV": 0.28, "states": [{"charge": 2, "net_spin_μB": 1, "structure_in_HSE06": "One F lies 0.72 Å from a 3-fold site of O, with 3 Hf at 2.18 to 2.35 Å, 5 O at 2.43 to 2.67 Å and 1 S at 2.50 Å. One S lies between the sites, with 1 O at 1.64 Å and 4 Hf at 2.43 to 3.09 Å. Those two atoms are 2.50 Å apart.", "relaxation_energy_eV": {"HSE06": 1.16, "DD-r²SCAN": 1.2, "HISS": 1.25, "r²SCAN": 1.04}, "phonon_energy_meV": {"HSE06": 29, "DD-r²SCAN": 29, "HISS": 30, "r²SCAN": 27}, "Huang_Rhys_factor": {"HSE06": 34.0, "DD-r²SCAN": 35.0, "HISS": 35.0, "r²SCAN": 31.0}}, {"charge": 1, "net_spin_μB": 0, "structure_in_HSE06": "One F lies 0.99 Å from a 3-fold site of O, with 3 Hf at 2.16 to 2.44 Å, 5 O at 2.37 to 2.75 Å and 1 S at 2.58 Å. One S lies between the sites, with 1 O at 1.69 Å and 4 Hf at 2.39 to 3.09 Å. Those two atoms are 2.58 Å apart.", "relaxation_energy_eV": {"HSE06": 1.44, "DD-r²SCAN": 1.49, "HISS": 1.54, "r²SCAN": 1.32}, "phonon_energy_meV": {"HSE06": 29, "DD-r²SCAN": 30, "HISS": 31, "r²SCAN": 28}, "Huang_Rhys_factor": {"HSE06": 43.0, "DD-r²SCAN": 44.0, "HISS": 44.0, "r²SCAN": 40.0}}], "electron_capture": {"reaction": "S_O–F_i(+2) + e⁻ → S_O–F_i(+1)", "centre": "attractive", "energy_released_eV": {"HSE06": 3.95, "DD-r²SCAN": 4.38, "HISS": 4.32, "r²SCAN": 3.51}, "barrier_rests_on_an_extended_curve_in": "HSE06 and DD-r²SCAN", "Marcus's_barrier_eV": {"HSE06": 1.34, "DD-r²SCAN": 1.71, "HISS": 1.54, "r²SCAN": 1.15}, "emitted_light_eV": {"HSE06": 2.51, "DD-r²SCAN": 2.89, "HISS": 2.78, "r²SCAN": 2.18}, "its_width_at_0_K_eV": {"HSE06": 0.6, "DD-r²SCAN": 0.61, "HISS": 0.62, "r²SCAN": 0.57}, "absorbed_light_that_frees_the_carrier_eV": {"HSE06": 5.11, "DD-r²SCAN": 5.57, "HISS": 5.57, "r²SCAN": 4.55}, "doubts_on_the_cross_section": "An attractive centre often captures much faster through its hydrogen-like states.", "direct_multiphonon_cross_section_at_300_K_cm²": {"HSE06": "under 1e-24", "DD-r²SCAN": "under 1e-24", "HISS": "under 1e-24", "r²SCAN": 1e-23}, "in_HSE06": {"coupling_eV_per_u½Å": 0.0017, "coupling_taken_at": "S_O–F_i(+1)", "Sommerfeld_factor_at_300_K": 21.0}}, "hole_capture": {"reaction": "S_O–F_i(+1) + h⁺ → S_O–F_i(+2)", "centre": "repulsive", "energy_released_eV": {"HSE06": 1.77, "DD-r²SCAN": 2.2, "HISS": 2.26, "r²SCAN": 1.08}, "barrier_on_the_curves_eV": {"r²SCAN": 0.0}, "Marcus's_barrier_eV": {"HSE06": 0.04, "DD-r²SCAN": 0.14, "HISS": 0.13, "r²SCAN": 0.0}, "emitted_light_eV": {"HSE06": 0.61, "DD-r²SCAN": 1.01, "HISS": 1.01}, "its_width_at_0_K_eV": {"HSE06": 0.48, "DD-r²SCAN": 0.49, "HISS": 0.5}, "absorbed_light_that_frees_the_carrier_eV": {"HSE06": 3.21, "DD-r²SCAN": 3.69, "HISS": 3.79, "r²SCAN": 2.4}, "doubts_on_the_cross_section": "With the coupling at S_O–F_i(+1) instead, HSE06 gives 2.1e-20 cm².", "direct_multiphonon_cross_section_at_300_K_cm²": {"HSE06": 1e-18, "DD-r²SCAN": 1.6e-20, "HISS": 2.1e-20, "r²SCAN": 1.4e-17}, "its_range_among_the_hybrids_in_decades": 1.8, "in_HSE06": {"coupling_eV_per_u½Å": 0.015, "coupling_taken_at": "S_O–F_i(+2)", "Sommerfeld_factor_at_300_K": 0.0014, "coefficient_at_300_K_cm³_per_s": 6.6e-12, "cross_section_cm²": {"150 K": 7.5e-20, "450 K": 4.1e-18}, "its_activation_energy_near_300_K_eV": 0.09}}, "agreement_between_methods": {"the_level_lies": {"in the gap's lower half": "HSE06, DD-r²SCAN, HISS and r²SCAN"}, "the_lower_barrier_on_the_curves_is": {"the hole's": "HSE06, DD-r²SCAN, HISS and r²SCAN"}, "the_electron's_capture_is": {"inverted": "HSE06, DD-r²SCAN, HISS and r²SCAN"}, "the_hole's_capture_is": {"inverted": "HSE06, DD-r²SCAN, HISS and r²SCAN"}, "range_of_λ_among_the_hybrids_as_percent_of_its_mean": 7}, "atoms_in_HSE06": {"orbital_that_takes_the_carrier": "By Löwdin's projections at x = 0.5 and one k-point, which can make like atoms differ, it has 51% on S1 (mostly p), 18% on O3 (mostly p) and 7% on O1 (mostly p), and 1% on the half of the atoms that is furthest from the defect.", "bonds_and_near_distances_that_change_most_Å_from_+2_to_+1": ["S1–O3 2.27 → 2.64", "Hf6–F1 3.091 → 2.837", "Hf2–S1 3.629 → 3.390", "Hf7–S1 3.632 → 3.449", "Hf1–S1 3.089 → 2.940", "Hf5–S1 2.974 → 3.092", "Hf3–F1 2.346 → 2.441"], "columns": "atom | place at x = 0, in Å from the defect's middle | move to x = 1, in Å | moments at x = 0 and 1, in μB | Bader charges likewise", "nearest_atoms": ["F1 | 0.15 -0.82 -0.93 | 0.09 -0.23 -0.10 | 0.05 0.00 | -0.81 -0.83", "S1 | -0.15 0.82 0.93 | -0.11 -0.05 -0.20 | 0.47 0.00 | 0.42 -0.06", "O1 | 0.25 2.33 0.42 | -0.01 0.02 -0.06 | 0.07 0.00 | -1.30 -1.28", "Hf1 | -1.39 -1.90 0.16 | 0.02 0.01 -0.01 | 0.02 0.00 | 2.79 2.78", "O2 | -0.55 -1.11 1.96 | -0.04 -0.07 0.01 | 0.02 0.00 | -1.32 -1.32", "O3 | -0.13 1.61 3.06 | -0.02 0.10 0.14 | 0.24 0.00 | -1.24 -1.35", "Hf2 | -0.91 0.40 -2.59 | 0.01 0.00 0.01 | 0.01 0.00 | 2.79 2.78", "Hf3 | 1.86 0.71 -0.44 | -0.03 -0.02 0.02 | 0.02 0.00 | 2.69 2.67", "O4 | 0.32 -1.03 -3.35 | 0.01 0.04 -0.05 | 0.00 0.00 | -1.34 -1.34", "O5 | -2.33 -0.71 -1.48 | 0.00 0.00 -0.02 | 0.00 0.00 | -1.41 -1.42", "Hf4 | -1.87 0.42 2.77 | 0.12 0.03 -0.02 | 0.02 0.00 | 2.74 2.74", "O6 | 0.34 -2.95 0.46 | -0.02 -0.07 0.04 | 0.00 0.00 | -1.35 -1.34", "O7 | 0.81 1.44 -2.09 | 0.01 -0.03 -0.02 | 0.00 0.00 | -1.36 -1.36", "O8 | -2.52 1.95 1.35 | 0.01 0.01 0.00 | 0.00 0.00 | -1.40 -1.40", "Hf5 | 1.17 3.09 2.33 | -0.05 -0.05 -0.01 | 0.01 0.00 | 2.78 2.78", "Hf6 | 1.99 -2.20 -2.99 | -0.03 0.01 0.02 | 0.00 0.00 | 2.79 2.79", "Hf7 | -3.56 0.83 -0.31 | 0.02 0.00 0.00 | 0.00 0.00 | 2.78 2.77"]}, "curves_in_HSE06": {"columns": "x | Q in u½Å | the cell's energy in eV above its own minimum, of S_O–F_i(+2) | of S_O–F_i(+1). Brackets mark a point that the curve leaves out, as one charge's electrons are changing their state there or before it, and a dash one that wasn't obtained.", "points": ["-1.48 | -4.80 | 2.540 | (6.543)", "-1.09 | -3.55 | 1.403 | (5.219)", "-0.74 | -2.39 | 0.616 | 3.647", "-0.38 | -1.23 | 0.157 | 2.270", "0.00 | 0.00 | 0.000 | 1.158", "0.25 | 0.81 | 0.062 | 0.638", "0.50 | 1.62 | 0.237 | 0.277", "0.75 | 2.43 | 0.514 | 0.068", "1.00 | 3.24 | 0.879 | 0.000", "1.36 | 4.40 | 1.533 | 0.132", "1.77 | 5.73 | 2.442 | 0.588", "2.19 | 7.11 | (3.283) | 1.389", "2.65 | 8.60 | – | 2.591"]}, "host_crystal": {"primitive_cell_Å": ["5.1136 0.0000 -0.0068", "0.0000 5.1816 0.0000", "-0.8647 0.0000 5.2237"], "supercell_matrix": [[-1, 2, -1], [1, 2, 1], [2, -1, -1]], "nearest_image_Å": 12.4, "means_over_directions_in_r²SCAN": {"optical_permittivity": 4.55, "static_permittivity": 17.6, "mean_longitudinal_optical_phonon_meV": 83}, "masses_of_one_band_and_valley_in_HSE06": {"electron": {"density_of_states": 1.6, "harmonic_mean": 1.3}, "hole": {"density_of_states": 3.1, "harmonic_mean": 2.7}}}, "notes_on_the_results": {"notes_with_values_in_HSE06_unless_they_name_another_method": ["In S_O–F_i(+2), S has left its site.", "The search for starts, in HSE06 or r²SCAN, met a state well under its own lowest S_O–F_i(+2), at this charge or another, in which the host had rearranged further or another defect had formed. That state wasn't taken as a start.", "In S_O–F_i(+1), S has left its site."]}, "run_times": ["HSE06 relaxation and search for lower electronic states in our DFT code, 3 runs (145 atoms): 32 to 43 s each on one H100.", "HSE06 in our DFT code: both charges' relaxations, the points of both curves, and the searches for lower electronic states (145 atoms): 339 s on one H100.", "HSE06 relaxation of the perfect supercell, and band edges in the primitive cell, in our DFT code (144 atoms): 19 s on one H200.", "HSE06 electron–phonon couplings with the band edges in our DFT code (145 atoms): 165 s on one H100.", "DD-r²SCAN in our DFT code: both charges' relaxations, the points of both curves, and the searches for lower electronic states (145 atoms): 335 s on one H100.", "DD-r²SCAN relaxation of the perfect supercell, and band edges in the primitive cell, in our DFT code (144 atoms): 26 s on one H200.", "HISS in our DFT code: both charges' relaxations, the points of both curves, and the searches for lower electronic states (145 atoms): 308 s on one H100.", "HISS relaxation of the perfect supercell, and band edges in the primitive cell, in our DFT code (144 atoms): 49 s on one H200.", "r²SCAN in our DFT code: both charges' relaxations, the points of both curves, and the searches for lower electronic states (145 atoms): 2,444 s on 32 vCPUs (Intel Xeon 6975P-C).", "r²SCAN relaxation of the perfect supercell, and band edges in the primitive cell, in our DFT code (144 atoms): 21 s on 32 vCPUs (AMD EPYC)."]}